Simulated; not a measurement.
{"formula": "CsMgSbTe3", "space_group": "Cmc2_1", "property": "relaxed structure and formation energy", "method": {"name": "r²SCAN+rVV10", "program": "dft"}, "notes": ["A learned potential took the relaxation's first steps, and DFT finished it. No distortion of lower symmetry was looked for, except any that an order of spins or orbitals brings, so the crystal may be unstable against one.", "The values with spin–orbit coupling rest on a further run, with no atom moved. All the others leave it out.", "The hull is built from a list of measured and predicted phases of these elements, in the same method. Most of those were relaxed by a learned potential and then loosely by DFT, which in a few left the potential's cell as it was.", "A label such as Te1 counts that element's sites, in the structure's order.", "The formation energy is relative to bcc Cs, hcp Mg, rhombohedral Sb and trigonal Te.", "Without spin–orbit coupling, a narrow gap in r²SCAN+rVV10 of a compound of Sb, Te, Hg or Tl can be too wide as well as too narrow."], "values": {"formation_energy_eV_per_atom": -0.778, "energy_above_hull_meV_per_atom": 18, "cohesive_energy_eV_per_atom": 2.93, "band_gap_eV": 0.73, "gap_is_direct": false, "least_direct_gap_eV": 0.88, "density_g_per_cm3": 4.93, "volume_Å3_per_atom": 37.14, "magnetic_order": "none", "formation_energy_with_spin_orbit_eV_per_atom": -0.768, "band_gap_with_spin_orbit_eV": 0.67, "least_direct_gap_with_spin_orbit_eV": 0.81, "dimensions_of_bonding": 3, "is_polar": true, "nearest_neighbours_Å": {"Mg–Te": 2.77, "Sb–Te": 2.91, "Cs–Te": 3.83}, "neighbours": {"Cs": "8 Te at 3.83 to 4.11 Å", "Mg": "4 Te (2 at 2.77 and 2 at 2.81 Å) [MgTe₄ tetrahedron, angles 104 to 120°]", "Sb": "6 Te at 2.91 to 3.32 Å [SbTe₆ octahedron, uneven bonds, angles 85 to 94°]", "Te1": "1 Mg at 2.77 Å, 2 Sb at 3.13 Å and 3 Cs (2 at 3.98 and 1 at 4.11 Å)", "Te2": "1 Mg at 2.77 Å, 2 Sb at 3.11 Å and 3 Cs (2 at 3.94 and 1 at 3.98 Å)", "Te3": "2 Mg at 2.81 Å, 2 Sb at 2.91 and 3.32 Å and 2 Cs at 3.83 Å"}, "shortest_distances_of_other_pairs_Å": {"Mg–Sb": 3.76}, "lowest_mixture_of_other_formulas": [{"formula": "Cs2Mg3Te4", "space_group": "Ibam", "share_of_atoms": 0.5, "formation_energy_eV_per_atom": -1.228, "structure_is_from": "OQMD"}, {"formula": "Cs3Sb7Te12", "space_group": "Cm", "share_of_atoms": 0.407, "formation_energy_eV_per_atom": -0.417, "structure_is_by_analogy": true}, {"formula": "Sb2Te3", "space_group": "R-3m", "share_of_atoms": 0.093, "formation_energy_eV_per_atom": -0.128, "structure_is_from": "the Materials Project"}], "energy_above_that_mixture_meV_per_atom": 18}, "structure": {"cell": {"a": 4.511, "b": 16.737, "c": 11.807}, "sites": [["Cs", "4a", 0, 0.2438, 0], ["Mg", "4a", 0, 0.0414, 0.4933], ["Sb", "4a", 0, 0.4936, 0.7386], ["Te", "4a", 0, 0.1201, 0.6997], ["Te", "4a", 0, 0.1285, 0.2943], ["Te", "4a", 0, 0.441, 0.5039]], "relaxed_in": "r²SCAN+rVV10", "before_relaxation": {"source": "a calculated one, made by putting other elements into a structure from the Materials Project or the Crystallography Open Database and relaxing it with the learned potential PET-OMat", "space_group": "Cmc2_1", "cell": {"a": 4.599, "b": 17.284, "c": 11.897}, "sites": [["Cs", "4a", 0, 0.2469, 0], ["Mg", "4a", 0, 0.0333, 0.487], ["Sb", "4a", 0, 0.4914, 0.7326], ["Te", "4a", 0, 0.1123, 0.6918], ["Te", "4a", 0, 0.1243, 0.2937], ["Te", "4a", 0, 0.4374, 0.4956]]}}, "notes_on_the_results": {"notes": ["Through its 4 Te, Mg shares edges with 4 Sb, and corners with 2 Mg (Mg–Te–Mg 107°). Through its 6 Te, Sb shares edges with 4 Mg and 2 Sb, and corners with 2 Sb (Sb–Te–Sb 143°). That count leaves out Cs.", "Another structure of this formula, one from Alexandria in space group P2_1/m, is level with the crystal, and its volume is about 5% larger.", "No moments survive from a start with parallel spins.", "The band gap is indirect, from a point near k = (0.24, 0.01, 0) to a point near k = (0, 0.5, 0). The least direct gap lies at a point near k = (0.24, 0.01, 0). Here k is in the reciprocal axes of the conventional cell."], "on_the_method": {"known_error": "On compounds with a large volume per atom in our tests, it missed measured formation enthalpies by 0.06 eV per atom and volumes by 1.7% on average. Its competing phases and elements may have used any of our builds. Put on one zero, their energies agreed within 0.13 meV per atom in nine of ten, but about one magnetic run in fifty ended in another state."}}, "run_times": {"relaxation_and_ground_state": ["r²SCAN+rVV10 single point, 2 runs (12 atoms): 34 s (48 k-points) and 66 s (24 k-points, spin-polarised) on 4 vCPUs (Intel Xeon).", "r²SCAN+rVV10 relaxation, 2 runs (12 atoms): 13 s (120 k-points, 2 steps) and 16 s (40 k-points, 10 steps) on 16 vCPUs (AMD EPYC).", "r²SCAN+rVV10 single point with band energies, 3 runs (12 atoms, 81 k-points): from 9 s (bands at 20 k-points) to 15 s (bands at 40 k-points) on 16 vCPUs (AMD EPYC), summing to 38 s.", "r²SCAN+rVV10+SOC single point with band energies (12 atoms, 48 k-points, bands at 14 k-points): 22 s on 16 vCPUs (AMD EPYC).", "Together these used 30 vCPU-minutes."]}}